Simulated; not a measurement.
{"formula": "In7GaP8", "space_group": "F-43m", "property": "point defect", "of": {"defect": "P on In's site", "site": ["In", "4a", 0, 0, 0]}, "method": {"name": "HSE06 supercell at one k-point, with the atoms held where r²SCAN+rVV10 left them after a search in PBEsol, and corrected for its size", "program": "VASP 6.6.1, with our DFT code for the band gap and the permittivities, and pydefect 0.10.1 for the correction", "known_error": "This sort of defect wasn't checked systematically, but donors' levels deeper than 0.1 eV were 0.3 eV from measured ones on average, and anion vacancies' 0.5 eV."}, "notes": ["Only the nearest neighbours are listed, so longer bonds may be left out."], "caution": "Some of these results are doubtful; see the notes after them.", "structure": {"cell": {"a": 11.661}, "sites": [["In", "4a", 0, 0, 0], ["In", "24g", 0.0004, 0.25, 0.25], ["Ga", "4b", 0.5, 0.5, 0.5], ["P", "16e", 0.3804, 0.3804, 0.3804], ["P", "16e", 0.875, 0.875, 0.875]], "relaxed_in": "r²SCAN+rVV10", "starting_structure": "an ordered model of a disordered alloy, made by putting other elements into a structure from the Materials Project or the Crystallography Open Database and relaxing it with the learned potential PET-OMat"}, "values": {"host_band_gap_eV": 1.41, "stable_charges": [2, 1, 0], "further_charges_may_be_stable": true, "transition_levels": [{"charges": "+2/+1", "above_valence_band_eV": 1.05, "below_conduction_band_eV": 0.35}, {"charges": "+1/0", "above_valence_band_eV": 1.25, "below_conduction_band_eV": 0.16}]}, "ground_state": {"method": "r²SCAN+rVV10", "program": "our DFT code", "energy_above_hull_meV_per_atom": 14, "magnetic_order": "none"}, "notes_on_the_results": {"notes": ["Charges from +2 to 0 were calculated, in a supercell of 64 atoms whose images lie 11.7 Å apart. There, at one mean-value k-point, away from Γ, VASP relaxed ten defect structures with PBEsol, and then, with r²SCAN+rVV10, the best at each charge that the defect held. A relaxation stops, often at its first step in the second functional, once it is predicted to gain under 4 meV more in the first or 8 meV in the second, and that gain is counted. One that runs out of steps may have up to 50 meV left. The size correction (after Kumagai and Oba) uses a static permittivity of 12.5. Of two sites it is on the one that is lowest at a charge of +2, by 0.37 eV in PBEsol. Its other charges were started only there, and on another site its levels may differ.", "VASP then ran HSE06 on three of the defect's structures and on the perfect cell, with the atoms held. Those are the states that were stable in r²SCAN or might become so, and the hybrid hasn't tested any other charge. The valence-band top is the perfect cell's highest level, moved by r²SCAN's step from its k-point to the true top, and the gap of 1.4 eV is HSE06's by our DFT code.", "As the Fermi level rises through the gap, the defect's charge goes from +2 to +1, then 0. (+2/+1) lies 1.05 eV above the valence-band top and 0.35 eV below the conduction-band bottom. (+1/0) lies 1.25 eV above the valence-band top and 0.16 eV below the conduction-band bottom. No negative state was found to be stable in the gap.", "Counting from the valence-band top, the study from r²SCAN+rVV10's energies, in the same gap, has (+2/+1) at 0.92 eV; (+1/0) at 1.16 eV.", "At a charge of +2, it has 4 P at 2.23 Å, where In had 4 P at 2.52 Å. At a charge of +1, with one unpaired electron and 59% of the atoms' spin on four P, it has 4 P at 2.25 to 2.30 Å, where In had 4 P at 2.52 Å. At a charge of 0, it has 4 P at 2.29 to 2.38 Å, where In had 4 P at 2.52 Å.", "No run was made at a negative charge, since the search stops where PBEsol shows no level of the defect's own for more electrons, so such a state isn't ruled out.", "The charge +1 is stable by only 0.10 eV, which is within this method's error, so it may not be stable at all.", "The remaining notes are on the crystal's structure and ground state.", "At its size, the gap in r²SCAN+rVV10 is typically 20 to 40% too narrow, by our tests, and can be under half the real one."]}, "run_times": {"this_property": ["Our DFT code, r²SCAN single point, 2 runs (16 atoms): 5 s (3×3×3 k-mesh) and 8 s (5×5×5 k-mesh) on 4 vCPUs (AMD EPYC).", "Our DFT code, r²SCAN single point with band energies, 3 runs (16 atoms): from 6 s (3×3×3 k-mesh, bands at 2 k-points) to 12 s (3×3×3 k-mesh, bands at 22 k-points) on 4 vCPUs (AMD EPYC), summing to 28 s.", "Our DFT code, HSE06 single point (16 atoms, 4×4×4 k-mesh): 46 s on 16 vCPUs (AMD EPYC).", "Our DFT code, r²SCAN DFPT Γ-point phonons, permittivity and Born charges with their ground state (16 atoms, 4×4×4 k-mesh, 6×6×6 k-mesh for the density and further k-points of its own for the field's response): 83 s on 16 vCPUs (AMD EPYC).", "pydefect, finite-size charge corrections, 9 runs: 2 to 3 s each on 4 vCPUs, summing to 19 s.", "Its runs, timed or not, include those on the perfect crystal, and the semilocal search for the defect's structures."]}}